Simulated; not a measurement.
{"formula": "AgAlS2", "space_group": "P3m1", "property": "piezoelectric response", "method": {"name": "r²SCAN, from the Berry phases and stresses of strained cells, the Born charges and the vibrations at Γ, at 0 K", "program": "dft", "known_error": "In our tests of r²SCAN on three crystals like wurtzite, d₃₃ was 2 to 20% from the measured one, and a soft crystal's coefficients, or those whose electrons' and atoms' parts largely cancel, can be much further off."}, "notes": ["The coefficients are the independent ones of one domain, in Voigt's notation, with x along a and y in the plane of a and b. e is for a held strain, and d for a free crystal.", "The remaining notes are on the crystal's structure and ground state.", "The measured crystal that matches it was made under high pressure, and may be only metastable at normal pressure.", "A real form can lie above another if it is made at high pressure or temperature. DFT can also misrank two forms, as r²SCAN puts rutile above anatase, and hcp Co above bcc.", "r²SCAN puts Cu's and Ag's filled d levels too high, so such a compound's gap is typically 0.6 to 1.1 eV too narrow, and can close."], "caution": "Some of these results are doubtful; see the notes after them.", "values": {"largest_longitudinal_e_C_per_m2": 1.5, "largest_longitudinal_d_pC_per_N": null, "largest_shear_d_pC_per_N": null, "size_of_hydrostatic_d_pC_per_N": 0.9, "largest_longitudinal_g_mV_m_per_N": 68.6, "largest_thickness_coupling_k2_percent": 5.7, "largest_shear_thickness_coupling_k2_percent": 14.6, "largest_clamped_film_e31f_C_per_m2": 2.06, "largest_harvesting_figure_GPa": 13.9, "e_C_per_m2": {"e15": 0.37, "e22": -1.43, "e31": 0.05, "e33": -0.45}, "d_pC_per_N": null, "elastic_constants_GPa": {"C11": 136, "C12": 54.0, "C13": 50.3, "C33": 189, "C44": 21.0, "C14": -1.8}}, "structure": {"cell": {"a": 3.518, "c": 6.852}, "sites": [["Ag", "1a", 0, 0, 0], ["Al", "1b", "1/3", "2/3", 0.4651], ["S", "1a", 0, 0, 0.6461], ["S", "1c", "2/3", "1/3", 0.2613]], "relaxed_in": "r²SCAN", "starting_structure": "a measured one from the Crystallography Open Database"}, "ground_state": {"method": "r²SCAN", "program": "dft", "energy_above_hull_meV_per_atom": 74, "magnetic_order": "none"}, "notes_on_the_results": {"notes": ["Strain coefficients, for a free crystal, as calculated but too unsure to count: d₁₅ = 20.9, d₂₂ = −17.9, d₃₁ = 1.1 and d₃₃ = −3.0 pC/N.", "The longitudinal e is largest in size along (x, y, z) = (0.00, −0.99, 0.17), at +1.50 C/m². Of that, −0.13 comes from the electrons with the atoms held, and +1.63 from the atoms' shifts, to which the vibration at 34 cm⁻¹ (46% Ag, 41% S and 14% Al, by kinetic energy) gives +1.35.", "A plate's most nearly longitudinal thickness vibration has a coupling k² of up to 5.7%, with the plate's normal along (x, y, z) = (0.00, −0.96, 0.30). Along it, the static permittivity with the cell held is 30.8, and the stiffness against stretching is 128 GPa. A shear thickness vibration's k² is up to 14.6%, with the normal along a.", "In a film that its substrate holds in the plane, the transverse coefficient e₃₁,f, which is the charge on its faces for a stretch in the plane, is up to 2.06 C/m² in size, with the film's normal along (x, y, z) = (0.00, −1.00, 0.09). The harvesting figure e₃₁,f²/ε is up to 13.9 GPa, with the normal along (x, y, z) = (0.00, −0.99, 0.15), where the film's relative permittivity is 34.4.", "The strain coefficients d are too unsure to count one by one, since together they would change by more than a quarter with C₁₁, C₂₂, … C₆₆ each 1 GPa stiffer and the vibrations stiffer by their likely error. Most of that change comes from the vibrations, the lowest of which is at 34 cm⁻¹. So stiffened, the largest longitudinal d would be 15.8 pC/N and the largest shear coefficient would be 30.7 pC/N. A plate's largest voltage coefficient g is less sensitive, and is 68.6 mV m/N in size, with the field along (x, y, z) = (0.00, −0.88, 0.47). The hydrostatic coefficient, which is the polarisation that an equal pressure on all sides gives, is less sensitive, and is 0.9 pC/N in size. For a field along the polar axis, in whichever sense gives the larger result, the least of the three principal strain coefficients is −1.1 pC/N.", "Those oversensitive figures came out as follows: the largest longitudinal d 21.4 pC/N and the largest shear coefficient 41.4 pC/N.", "The remaining notes are on the crystal's structure and ground state.", "The crystal lies 74 meV per atom above another structure of this formula, a measured one (COD 1509153) in space group I-42d."]}, "run_times": {"this_property": ["r²SCAN DFPT Γ-point phonons, permittivity and Born charges with their ground state (4 atoms, 243 k-points, 400-point k-mesh for the field's response in a reduced basis): 80 s on 4 vCPUs (AMD EPYC).", "r²SCAN DFPT Γ-point phonons with their ground state (4 atoms, 972 k-points): 29 s on 16 vCPUs (AMD EPYC).", "r²SCAN single point with Berry-phase polarisation, 5 runs (4 atoms, 196 k-points): 3 to 6 s each on 4 vCPUs (AMD EPYC), summing to 27 s.", "Together these used 15 vCPU-minutes."]}}